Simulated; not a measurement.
{"formula": "CuCo5Se8", "space_group": "F-43m", "property": "band gap", "method": {"name": "HSE06, without phonons or spin–orbit coupling", "program": "dft", "known_error": "In our tests HSE06 and r²SCAN disagreed on which magnets are half-metals, as on Co₂MnSi and Co₂FeSi, and we have no test of one spin's gap against measurement."}, "notes": ["HSE06 exaggerates a metal's splitting of the spins, and can make a half-metal of one that really has no such gap, or no moments.", "The calculation keeps the crystal's symmetry, so it could miss a gap that needs orbitals or charges to order, or atoms to pair.", "The remaining notes are on the crystal's structure and ground state.", "Without a U, r²SCAN can turn an insulating sulfide or selenide with moments into a metal, as r²SCAN did GaV₄S₈ in our tests, though most such metals had no gap in HSE06 either.", "r²SCAN can give a metal moments that are too large, or that the real one lacks, and can choose the wrong order."], "caution": "The crystal's structure or ground state is in some doubt; see the notes after the results.", "structure": {"cell": {"a": 9.963}, "sites": [["Cu", "4a", 0, 0, 0], ["Co", "4c", 0.25, 0.25, 0.25], ["Co", "16e", 0.6259, 0.6259, 0.6259], ["Se", "16e", 0.3861, 0.3861, 0.3861], ["Se", "16e", 0.8627, 0.8627, 0.8627]], "relaxed_in": "r²SCAN", "starting_structure": "a calculated one, made by putting other elements into a structure from the Materials Project or the Crystallography Open Database and relaxing it with the learned potential PET-OMat"}, "values": {"band_gap_eV": 0.0, "gap_of_one_spin_eV": 1.42}, "ground_state": {"method": "r²SCAN", "program": "dft", "energy_above_hull_meV_per_atom": 0, "band_gap_eV": 0.0, "magnetic_order": "ferromagnetic"}, "notes_on_the_results": {"notes": ["It is a half-metal in HSE06: the minority spin has a gap of 1.42 eV, with the Fermi level about 0.2 eV above the gap's lower edge.", "In r²SCAN it is a half-metal too.", "The remaining notes are on the crystal's structure and ground state.", "The Co ions lie on a symmetry axis and, by a rough count from the net moment, may have their d level partly filled. Uniform strains that split it led to no clearly lower state, but no run started from a Jahn–Teller distortion that alternates from ion to ion. So r²SCAN could have missed a gap that needs such a distortion, or an order of the orbitals or charges."]}, "run_times": {"this_property": ["HSE06 single point with band energies, 2 runs (14 atoms, 4×4×4 k-mesh, bands at 2 k-points, spin-polarised): 2.5 to 3.0 min each on 16 vCPUs (Intel Xeon).", "PBEsol+U single point, 6 runs (14 atoms, 2×2×2 k-mesh, spin-polarised): 7 to 12 s each on 4 vCPUs, summing to 53 s.", "PBEsol+U search for the lowest filling of the orbitals (14 atoms, 2×2×2 k-mesh, spin-polarised, light settings): 87 s on 4 vCPUs (AMD EPYC 7R43).", "Together these used 97 vCPU-minutes."]}}